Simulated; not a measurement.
{"formula": "Ca2P2O7", "space_group": "C2/m", "property": "spontaneous polarisation and its reversal", "method": {"name": "the symmetry of the structure as r²SCAN relaxed it, within 0.03 Å", "program": "dft", "known_error": "A shallow polar well can be lost in this method, as that of SbSI, a real ferroelectric, was in our tests."}, "notes": ["The remaining notes are on the crystal's structure and ground state.", "The gap in r²SCAN is typically 20 to 30% too narrow, by our tests."], "caution": "The crystal's structure or ground state is in some doubt; see the notes after the results.", "values": {"spontaneous_polarisation_μC_per_cm2": 0}, "structure": {"cell": {"a": 6.875, "b": 9.127, "c": 4.659, "beta": 100.85}, "sites": [["Ca", "4g", 0, 0.3083, 0], ["P", "4i", 0.214, 0, 0.413], ["O", "2c", 0, 0, 0.5], ["O", "4i", 0.3599, 0, 0.7012], ["O", "8j", 0.2263, 0.1388, 0.2355]], "relaxed_in": "r²SCAN", "starting_structure": "a calculated one from the Open Quantum Materials Database"}, "ground_state": {"method": "r²SCAN", "program": "dft", "energy_above_hull_meV_per_atom": 21, "magnetic_order": "none"}, "notes_on_the_results": {"notes": ["The polar starting structure relaxes into one that isn't polar, and so has nothing to reverse.", "The remaining notes are on the crystal's structure and ground state.", "The crystal's relaxation began in space group Cm with 11 atoms in the primitive cell, and ended within 0.03 Å of the higher symmetry of space group C2/m.", "The crystal lies 21 meV per atom above another structure of this formula, in space group P4_1."]}}